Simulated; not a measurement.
{"conductor": "MoSi2 (C11b)", "space_group": "I4/mmm (139)", "shape": "a free-standing wire along [001]", "atoms_in_the_bare_cut's_repeat": "Mo6Si12", "nominal_diameter_nm_at_r²SCAN's_lattice": 0.63, "series": ["The wires of MoSi2 (C11b) along [001]"], "about": "The ballistic conductance counts the channels that are open along the current, with the atoms at rest. It's the most that this perfect periodic structure could pass, with ideal contacts, and isn't a resistivity: a real line conducts far less once it's longer than a mean free path, and roughness can scatter its surface's states most.", "method": "Plane-wave PAW DFT in VASP, in r²SCAN, PBEsol, RPBE and PBEsol+SOC, at 450 eV, with the datasets Si and Mo_pv, about 11 Å of vacuum and no dipole correction. The structure is r²SCAN's, and in PBEsol and RPBE it's scaled evenly to that method's own bulk volume, without being relaxed again. PBEsol+SOC adds spin–orbit coupling to PBEsol's converged potential, without further self-consistency. The self-consistent run, which gives the work function, has a Gaussian smearing of 0.06 eV, and k-points that span 60 Å or more. In its fixed potential we took the bands and their slopes at 33 k-points in r²SCAN, on a mesh that is 3 times as fine near the Fermi level. Our own script then continued each level linearly across its cell of that mesh, found the chemical potential at 300 K, and averaged the number of open channels over the electrons' energies. The bulk's values are calculated likewise, along the same direction. The nominal diameter and cross-section are those of a cylinder that holds the conductor's atoms at the bulk's mean volume for an atom. The excess energy is at 0 K, over as much of the bulk crystal as its atoms make. 1 fΩ m² is 10⁻¹⁵ Ω m², and one quantum is 77.5 µS.", "structure_found_by": "Of the round cuts of about this diameter through the crystal, we took the one that breaks the fewest bonds for its girth and keeps near the formula, by a count of bonds and not by DFT. It keeps r²SCAN's bulk lattice along its axis, in the shortest repeat. PBEsol relaxed all its atoms, both as cut and from a shaken start with no symmetry. The shaken one ended no lower, to within 7 meV, so r²SCAN then relaxed the other. Longer repeats and other packings weren't searched, so it needn't be the lowest form, and a real wire might reconstruct or break up. r²SCAN's relaxation has 0.1 eV of smearing, and k-points that span 40 Å or more. With those it also tried a start with parallel moments and one with mixed signs. No moment of 0.1 μB stayed that lowers the cell by 3 meV, so the final runs start with no spin. r²SCAN was also searched again with its final run's settings, from parallel and mixed moments, and the lowest settled state is taken if it's over 3 meV lower, in that method alone and with no further relaxation. A gain of under 30 meV must also pass 3 meV on denser k-points. We also relaxed it once more from the start that gave r²SCAN's second state, but that didn't end clearly lower, so it isn't used.", "tests": "Our sums gave free electrons' exact conductance within 1% in one, two and three dimensions, but they can miscount at a node or a small gap, usually upwards, unless the mesh there is very fine. Several metals' bulk conductances are within about 1% of those that a second code, our DFT code, gave by another method, and CoSi's and CuAl2's within 3%. A finer mesh moved most tested bulks' by at most about 1%. In six wires, of Cu, Ru, Mo, NiAl, CoSi and NbAs, a cutoff of 600 eV, 5 Å more vacuum or denser k-points in the self-consistent run moved r²SCAN's conductance by at most 1.3%, its excess energy by 0.2% and its work function by 0.09 eV (2%). Two other settings matter more. ", "lab_check": "The conductance hasn't been checked against measurements. The work functions missed our check, on 24 clean faces of ten elements, in films of 1.5 nm or more, against Derry, Kern and Worth's recommended values (as arXiv:1902.07811 quotes them). On average r²SCAN's were 0.28 eV (5.9%) off, PBEsol's 0.20 eV (4.2%) and RPBE's 0.41 eV (8.7%), mostly too low, where our mark was 5%. Their changes between faces were 38 to 43% off, against a mark of 35%, though about 89% had the right sign.", "doubts": ["Some of these results are doubtful; see the notes after them."], "results": {"r²SCAN": {"ballistic_conductance_along": {"[001]": {"in_quanta_of_2e2_over_h": 4.78, "per_area_of_the_cross_section_per_fOhm_m2": 1.2, "the_bulk's_per_fOhm_m2": 0.12, "over_the_bulk's": 10.0, "quanta_with_the_chemical_potential_shifted_by_eV": {"-0.2": 3.59, "-0.1": 4.48, "+0.1": 3.0, "+0.2": 2.53}, "conductivity_over_the_bulk's_if_all_states_had_one_lifetime": 7.26}}, "density_of_states_at_the_chemical_potential_per_eV_and_atom_of_the_conductor": 0.752, "the_bulk's_density_of_states": 0.0679, "work_function_eV": 4.46, "excess_energy_eV_per_atom": 1.242, "excess_energy_per_nominal_surface_J_m2": 2.33, "another_state_of_the_spins": {"from": "larger starting moments", "moments_muB": {"least": 0.0, "most": 0.13, "sum": 0.5}, "check": "With k-points that span 150 Å, starting from larger moments lowered the cell by 0.01 meV at best, perhaps in another state. That is under 3 meV, so the relaxation's own state is kept.", "conductance_per_area_per_fOhm_m2": {"[001]": 1.13}}}, "PBEsol": {"lengths_scaled_by": 0.9975, "ballistic_conductance_along": {"[001]": {"in_quanta_of_2e2_over_h": 4.56, "per_area_of_the_cross_section_per_fOhm_m2": 1.15, "the_bulk's_per_fOhm_m2": 0.141, "over_the_bulk's": 8.2, "quanta_with_the_chemical_potential_shifted_by_eV": {"-0.2": 3.6, "-0.1": 4.4, "+0.1": 3.0, "+0.2": 3.31}, "conductivity_over_the_bulk's_if_all_states_had_one_lifetime": 5.73}}, "density_of_states_at_the_chemical_potential_per_eV_and_atom_of_the_conductor": 0.883, "the_bulk's_density_of_states": 0.0801, "work_function_eV": 4.47, "excess_energy_eV_per_atom": 1.339, "excess_energy_per_nominal_surface_J_m2": 2.52}, "RPBE": {"lengths_scaled_by": 1.0085, "ballistic_conductance_along": {"[001]": {"in_quanta_of_2e2_over_h": 4.54, "per_area_of_the_cross_section_per_fOhm_m2": 1.12, "the_bulk's_per_fOhm_m2": 0.13, "over_the_bulk's": 8.61, "quanta_with_the_chemical_potential_shifted_by_eV": {"-0.2": 3.26, "-0.1": 4.35, "+0.1": 2.81, "+0.2": 2.75}, "conductivity_over_the_bulk's_if_all_states_had_one_lifetime": 5.9}}, "density_of_states_at_the_chemical_potential_per_eV_and_atom_of_the_conductor": 0.915, "the_bulk's_density_of_states": 0.0802, "work_function_eV": 4.32, "excess_energy_eV_per_atom": 1.089, "excess_energy_per_nominal_surface_J_m2": 2.01}, "PBEsol+SOC": {"lengths_scaled_by": 0.9975, "ballistic_conductance_along": {"[001]": {"in_quanta_of_2e2_over_h": 4.29, "per_area_of_the_cross_section_per_fOhm_m2": 1.09, "the_bulk's_per_fOhm_m2": 0.14, "over_the_bulk's": 7.74, "quanta_with_the_chemical_potential_shifted_by_eV": {"-0.2": 3.6, "-0.1": 3.99, "+0.1": 2.94, "+0.2": 3.28}, "conductivity_over_the_bulk's_if_all_states_had_one_lifetime": 4.79}}, "density_of_states_at_the_chemical_potential_per_eV_and_atom_of_the_conductor": 0.877, "the_bulk's_density_of_states": 0.08}}, "agreement_on_the_conductance_per_area": {"[001]": {"range_across_methods_as_percent_of_their_mean": 10, "it_is": "above the bulk's in every method"}}, "inside_the_wire": {"about": "In r²SCAN. The shares of the conductance along [001] weigh each state by its projections on the atoms' spheres, which favour d orbitals.", "a_bond_joins_atoms_of_the_ideal_cut_within_A": 3.13, "percent_of_the_bulk's_bonds_lost": 33, "mean_change_in_a_bond's_length_percent": -2.3, "widest_distance_across_between_nuclei_A": 4.9, "percent_of_atoms_that_lost_a_bond": 100, "percent_of_the_conductance_on_those": 100}, "structure_in_r²SCAN": {"repeat_A": [[7.8199, 0.0, 0.0]], "currents'_directions": {"[001]": [1.0, 0.0, 0.0]}, "atoms_A": [["Mo", 0.0, 4.836, 6.161], ["Si", 2.65, 4.768, 6.229], ["Si", 5.17, 4.768, 6.229], ["Mo", 3.91, 3.214, 7.782], ["Si", 6.56, 3.282, 7.714], ["Si", 1.26, 3.282, 7.714], ["Mo", 3.91, 6.263, 7.756], ["Mo", 3.91, 3.241, 4.734], ["Si", 6.527, 6.349, 7.753], ["Si", 6.527, 3.244, 4.647], ["Si", 1.293, 6.349, 7.753], ["Si", 1.292, 3.244, 4.647], ["Mo", 0.0, 4.809, 9.209], ["Mo", 0.0, 1.787, 6.187], ["Si", 2.617, 4.806, 9.296], ["Si", 2.617, 1.701, 6.19], ["Si", 5.202, 4.806, 9.296], ["Si", 5.202, 1.701, 6.19]]}, "notes_on_the_results": {"doubts": ["In r²SCAN two starts ended in different states of the spins. "]}, "run_times": ["r²SCAN relaxation of a bulk crystal, in VASP, 2 runs (3 atoms): 66 to 120 s each on 16 vCPUs (AMD EPYC).", "r²SCAN bands of a bulk crystal, in VASP (3 atoms): 1,870 s on 32 vCPUs (AMD EPYC).", "PBEsol relaxation of a bulk crystal, in VASP, 2 runs (3 atoms): 22 to 82 s each on 16 vCPUs (AMD EPYC).", "PBEsol bands of a bulk crystal, in VASP (3 atoms): 636 s on 32 vCPUs (AMD EPYC).", "RPBE relaxation of a bulk crystal, in VASP, 2 runs (3 atoms): 21 to 88 s each on 16 vCPUs (AMD EPYC).", "RPBE bands of a bulk crystal, in VASP (3 atoms): 575 s on 32 vCPUs (AMD EPYC).", "PBEsol bands with spin–orbit coupling of a bulk crystal, in VASP (3 atoms): 6,465 s on 32 vCPUs (AMD EPYC).", "PBEsol relaxation of a wire, in VASP, 2 runs (18 atoms): 71 to 123 s each on 32 vCPUs (AMD EPYC, Intel Xeon).", "r²SCAN relaxation of a wire, in VASP (18 atoms): 151 s on 32 vCPUs (AMD EPYC).", "r²SCAN single point of a wire, in VASP, 7 runs (18 atoms): 121 to 886 s each on 32 vCPUs (AMD EPYC).", "r²SCAN bands of a wire, in VASP, 2 runs (18 atoms): 705 to 3,505 s each on 32 vCPUs (AMD EPYC, Intel Xeon).", "r²SCAN single point of a bulk crystal, in VASP (3 atoms): 113 s on 16 vCPUs (AMD EPYC).", "PBEsol bands of a wire, in VASP (18 atoms): 344 s on 32 vCPUs (AMD EPYC).", "PBEsol single point of a bulk crystal, in VASP (3 atoms): 66 s on 16 vCPUs (AMD EPYC).", "RPBE bands of a wire, in VASP (18 atoms): 304 s on 32 vCPUs (Intel Xeon).", "RPBE single point of a bulk crystal, in VASP (3 atoms): 81 s on 16 vCPUs (AMD EPYC).", "PBEsol bands with spin–orbit coupling of a wire, in VASP (18 atoms): 841 s on 32 vCPUs (AMD EPYC).", "r²SCAN relaxation and then bands of a wire, in VASP (18 atoms): 3,728 s on 32 vCPUs (AMD EPYC)."]}